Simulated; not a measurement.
{"material": "amorphous SiO₂/largely crystalline HfO₂ with an oxide layer of 50% Na and 50% Tc, at 10.9×10¹⁴ cations/cm²", "family": "thinner and thicker dipole layers between amorphous silica and largely crystalline hafnia", "design": {"dopant": "Na", "codopant": "Tc", "share": 50, "cations": 12}, "added_cations_1e14_per_cm2": {"Na": 5.44, "Tc": 5.44}, "method": "Learned potentials made this structure. NEP89 quenched the two films, and PET-MAD relaxed them, and then, with every mass set to 25 u, melted the middle of the stack at 5000 K, held it at 3200 K for 4.5 ps, cooled it to 1400 K in 9 ps and then to 100 K, and relaxed it. r²SCAN at 500 eV (PAW, Γ point, dipole correction) then relaxed it for up to 12 steps, towards 0.12 eV/Å. Atoms tagged 0 stayed where the potentials put them, and those tagged 2 moved as one body. The undoped stacks' and crystalline oxides' values were calculated beforehand in the DFT code, with the same PAW files. A threshold shift is the vacuum step of a blank, which is the same stack with a layer of HfO₂, less this stack's. In trials with Tc alone, at eight cations a cell, no chain of bonds joined the silica to the hafnia in 8 of 11 cells. The shift of such a cell is that of two separate faces with the oxide between them, and not of a bonded gate stack. The blank's layer has as many cations as this one. What HSE06 adds to the blank is taken from a blank with eight. No cell was tested for whether bonds still join the silica to the hafnia.", "check_against_measurements": "At this dose the method failed its check. With La, Al and Y, mean shifts from the blank were 0.37 V off, where predicting no shift gives 0.29, though the three came out in the measured order. From the stack with no layer, which wasn't the check's zero, they were 0.20 V off. The measured values were interpolated or scaled from other doses, and the other elements and quantities are unchecked at this one. No measured shift was compared for Na. No measured shift was compared for Tc.", "limits": "There is no silicon channel, gate metal or fixed charge, and the layer was put at the interface by hand. The potentials have no explicit long-range electrostatics. PET-MAD's energies favour large dipoles more than r²SCAN's do, so it probably exaggerates differences between layers. The slab's free faces can set its gap. The melt's height is fixed by an assumed volume for each oxide, which the added thickness mostly repeats.", "note": "This is one small glass. Its step scatters from glass to glass by 0.6 to 1.2 V, depending on the layer, so only the mean of many is a prediction. A state's shares are as the DFT code divides it among the atoms, and another division would give other shares.", "zero_of_the_shifts": "The blank only adds HfO₂ to HfO₂, which should shift nothing, yet its vacuum step lies 0.41 ± 0.05 V from that of the stack with no layer, for an unknown cause. So the zero of these shifts is unsure by about that much, and those from the blank were mostly more negative than the measured ones.", "r2SCAN": {"vacuum_step_hafnia_less_silica_eV": 1.119, "slab_gap_eV": 0.232, "highest_filled_state_shares": {"O": 0.95, "Si": 0.0, "Hf": 0.05, "Tc": 0.0, "Na": 0.0}, "lowest_empty_state_shares": {"O": 0.49, "Si": 0.01, "Hf": 0.0, "Tc": 0.49, "Na": 0.01}, "threshold_shift_V": -2.669, "largest_force_left_eV_per_angstrom": 0.81, "dopants": {"Na": {"effective_coordination_number": 4.31, "oxygen_bond_angstrom": 2.329, "share_of_its_oxygens_on_Si": 0.12, "share_of_its_oxygens_on_Hf": 0.5}, "Tc": {"effective_coordination_number": 4.04, "oxygen_bond_angstrom": 1.727, "share_of_its_oxygens_on_Si": 0.04, "share_of_its_oxygens_on_Hf": 0.38}}, "Si_O_Si_bridges": 47, "oxygens_on_one_Si": 2, "O_O_bonds": 0}, "structure_from_the_learned_potentials": {"cell_angstrom": [10.5, 10.5, 32.0], "elements": "O Si Si O O O Si O O O O Si O Si Si O Si Si O O O Si Si O O O O O O O O O Si O O O Si Si O O O Si O O O O Si O Si O Si O O O O Si O O Si Si O O Si Si O O Si O Si O O O Hf O O Hf O O Hf O O O Hf Hf Hf O O Hf O O Hf O O Hf O O O Hf O O O O O O Hf Hf O O O O O O O O O O O Hf Hf O O O O O O Hf Hf O O Hf O O Hf Hf Hf O O O O Hf O Hf Hf Hf O Tc O Na O Na O O O O O O O O Na Tc O O Tc O O O Tc O Na Na O O O O Tc O O O Tc Na", "tags": "110111100111101011111011101101111001010000000011000001100111110010010000122122112221122122111222111111122111211212221221112122122211222221111221111111111111111111111111111111111111", "positions_angstrom": [[1.456, 2.525, 9.591], [1.71, 8.016, 9.31], [0.545, 3.571, 8.767], [0.444, 2.412, 12.09], [0.055, 4.661, 9.854], [8.306, 2.972, 11.938], [4.669, 2.527, 11.431], [4.433, 6.752, 5.181], [5.133, 9.379, 5.676], [8.423, 9.535, 10.472], [4.848, 5.481, 9.43], [10.091, 6.128, 10.307], [8.993, 0.438, 12.599], [8.955, 9.348, 6.817], [5.243, 10.198, 11.954], [5.259, 4.156, 5.236], [8.766, 6.494, 12.808], [8.197, 9.566, 12.093], [9.336, 6.126, 14.316], [5.002, 2.106, 9.883], [7.517, 5.52, 12.361], [8.358, 6.497, 8.071], [2.399, 9.614, 11.861], [5.65, 3.737, 11.954], [3.124, 3.097, 11.545], [4.256, 7.725, 7.618], [8.659, 6.453, 9.645], [10.002, 6.02, 11.901], [6.817, 6.023, 7.994], [5.003, 1.261, 12.37], [8.567, 8.095, 12.712], [6.652, 9.714, 12.572], [5.775, 0.778, 9.295], [9.848, 2.943, 7.793], [9.446, 10.3, 8.031], [3.96, 9.354, 12.408], [4.066, 5.213, 5.614], [1.786, 2.172, 11.155], [5.896, 3.523, 7.647], [5.955, 1.586, 5.721], [10.474, 4.151, 5.504], [6.244, 3.152, 6.101], [1.408, 8.662, 7.854], [2.59, 8.597, 5.613], [10.284, 9.016, 5.892], [8.441, 7.936, 7.391], [7.2, 4.117, 11.542], [9.649, 1.324, 10.234], [6.064, 0.06, 6.335], [7.864, 3.404, 5.914], [1.165, 8.214, 6.321], [2.559, 4.74, 5.167], [1.379, 4.453, 7.67], [7.36, 1.08, 9.208], [2.325, 0.7, 11.406], [1.242, 4.994, 6.118], [0.971, 6.608, 6.15], [2.548, 6.619, 9.23], [9.453, 1.802, 11.777], [8.739, 0.264, 9.424], [5.418, 10.104, 10.341], [7.111, 4.224, 9.923], [9.262, 3.897, 6.579], [3.867, 6.323, 8.408], [2.424, 8.972, 10.346], [5.434, 0.229, 7.835], [4.122, 8.143, 6.02], [0.349, 7.478, 9.941], [6.134, 4.733, 8.708], [9.126, 5.378, 7.221], [7.634, 10.082, 6.178], [3.843, 5.244, 7.214], [3.716, 2.179, 21.419], [5.457, 7.661, 25.016], [5.456, 10.384, 24.823], [5.339, 3.221, 18.978], [8.956, 7.661, 25.015], [7.208, 5.175, 26.778], [0.32, 7.433, 21.445], [8.171, 0.326, 20.822], [8.959, 10.384, 24.823], [0.206, 2.734, 26.828], [8.956, 3.882, 26.405], [8.828, 4.994, 22.711], [6.637, 10.333, 19.667], [3.705, 5.175, 26.778], [8.954, 2.41, 25.015], [3.733, 7.579, 21.481], [3.706, 7.983, 26.83], [7.206, 2.733, 26.833], [8.908, 10.478, 22.688], [0.203, 0.952, 23.187], [1.994, 8.618, 21.234], [8.958, 9.131, 26.406], [0.207, 7.983, 26.829], [0.207, 10.426, 26.78], [2.419, 9.209, 17.217], [2.007, 4.868, 22.717], [4.983, 9.705, 18.264], [2.356, 0.724, 21.074], [7.164, 6.351, 23.176], [7.179, 1.009, 23.246], [1.942, 6.106, 21.086], [0.205, 5.176, 26.778], [1.957, 3.881, 26.404], [7.126, 7.524, 21.394], [5.465, 6.322, 21.223], [3.648, 6.304, 23.112], [7.206, 10.424, 26.78], [5.487, 8.857, 20.925], [7.463, 6.378, 16.5], [8.958, 5.135, 24.82], [1.925, 3.349, 21.23], [1.957, 10.384, 24.823], [5.457, 5.135, 24.822], [5.457, 2.41, 25.017], [3.734, 3.75, 22.868], [5.457, 3.882, 26.405], [7.206, 6.546, 25.304], [8.993, 3.796, 20.809], [0.552, 3.704, 19.089], [0.106, 3.899, 22.547], [1.957, 2.409, 25.015], [7.78, 8.454, 19.619], [3.706, 2.734, 26.831], [3.706, 1.295, 25.306], [5.488, 4.852, 22.664], [7.207, 7.983, 26.832], [1.956, 5.135, 24.821], [1.957, 9.131, 26.405], [6.692, 4.919, 18.773], [9.602, 8.284, 16.887], [0.206, 6.545, 25.304], [5.457, 9.131, 26.406], [0.205, 1.295, 25.305], [1.956, 7.661, 25.013], [3.706, 10.425, 26.781], [3.757, 1.028, 23.19], [10.411, 10.394, 18.345], [1.903, 10.182, 22.632], [6.54, 1.729, 18.777], [7.206, 1.295, 25.306], [3.706, 6.546, 25.304], [5.509, 10.191, 22.722], [10.281, 8.032, 19.497], [4.411, 2.734, 15.635], [0.274, 3.658, 14.773], [1.25, 9.302, 15.058], [1.354, 9.156, 12.916], [3.673, 5.198, 12.554], [3.656, 2.358, 19.306], [1.704, 5.723, 13.697], [5.386, 0.886, 21.09], [7.219, 3.879, 22.844], [4.71, 3.788, 17.016], [10.448, 1.499, 20.508], [3.803, 9.007, 22.894], [8.932, 6.494, 21.294], [1.312, 5.845, 18.674], [3.874, 8.474, 17.772], [3.219, 1.59, 16.023], [3.9, 3.692, 14.32], [0.151, 3.152, 20.658], [0.939, 5.824, 16.306], [3.526, 7.44, 19.13], [8.311, 3.748, 16.749], [9.329, 9.073, 18.359], [5.331, 3.618, 20.921], [1.97, 0.903, 18.836], [7.253, 2.345, 21.332], [5.875, 1.935, 15.285], [10.378, 9.06, 22.47], [7.336, 9.003, 22.715], [0.296, 6.315, 23.185], [7.97, 5.203, 17.596], [9.387, 5.741, 18.36], [4.511, 7.552, 16.517], [7.867, 10.093, 17.921], [0.446, 5.323, 14.76], [7.719, 1.545, 16.802]]}, "structure_after_r2SCAN": {"cell_angstrom": [10.5, 10.5, 32.0], "elements": "O Si Si O O O Si O O O O Si O Si Si O Si Si O O O Si Si O O O O O O O O O Si O O O Si Si O O O Si O O O O Si O Si O Si O O O O Si O O Si Si O O Si Si O O Si O Si O O O Hf O O Hf O O Hf O O O Hf Hf Hf O O Hf O O Hf O O Hf O O O Hf O O O O O O Hf Hf O O O O O O O O O O O Hf Hf O O O O O O Hf Hf O O Hf O O Hf Hf Hf O O O O Hf O Hf Hf Hf O Tc O Na O Na O O O O O O O O Na Tc O O Tc O O O Tc O Na Na O O O O Tc O O O Tc Na", "tags": "110111100111101011111011101101111001010000000011000001100111110010010000122122112221122122111222111111122111211212221221112122122211222221111221111111111111111111111111111111111111", "positions_angstrom": [[1.439, 2.503, 9.57], [1.706, 8.025, 9.317], [0.545, 3.571, 8.767], [0.434, 2.433, 12.076], [0.06, 4.658, 9.864], [8.289, 2.974, 11.928], [4.651, 2.556, 11.392], [4.433, 6.752, 5.181], [5.133, 9.379, 5.676], [8.415, 9.542, 10.472], [4.85, 5.481, 9.416], [10.086, 6.126, 10.317], [8.986, 0.45, 12.594], [8.955, 9.348, 6.817], [5.22, 10.216, 11.947], [5.259, 4.156, 5.236], [8.726, 6.501, 12.793], [8.182, 9.577, 12.093], [9.176, 6.094, 14.325], [5.008, 2.12, 9.853], [7.501, 5.529, 12.306], [8.358, 6.497, 8.071], [2.374, 9.648, 11.871], [5.63, 3.743, 11.967], [3.118, 3.151, 11.441], [4.256, 7.725, 7.618], [8.657, 6.442, 9.643], [9.992, 6.054, 11.912], [6.817, 6.023, 7.994], [4.974, 1.283, 12.323], [8.536, 8.104, 12.705], [6.639, 9.759, 12.568], [5.772, 0.78, 9.295], [9.848, 2.943, 7.793], [9.446, 10.3, 8.031], [3.936, 9.378, 12.4], [4.066, 5.213, 5.614], [1.782, 2.198, 11.142], [5.896, 3.523, 7.647], [5.955, 1.586, 5.721], [10.474, 4.151, 5.504], [6.244, 3.152, 6.101], [1.408, 8.662, 7.854], [2.59, 8.597, 5.613], [10.284, 9.016, 5.892], [8.441, 7.936, 7.391], [7.176, 4.116, 11.536], [9.639, 1.331, 10.229], [6.064, 0.06, 6.335], [7.864, 3.404, 5.914], [1.165, 8.214, 6.321], [2.559, 4.74, 5.167], [1.379, 4.453, 7.67], [7.358, 1.077, 9.197], [2.329, 0.737, 11.419], [1.242, 4.994, 6.118], [0.971, 6.608, 6.15], [2.556, 6.64, 9.231], [9.442, 1.815, 11.771], [8.736, 0.264, 9.424], [5.411, 10.105, 10.333], [7.098, 4.204, 9.916], [9.262, 3.897, 6.579], [3.867, 6.323, 8.408], [2.38, 9.008, 10.351], [5.434, 0.229, 7.835], [4.122, 8.143, 6.02], [0.341, 7.466, 9.917], [6.134, 4.733, 8.708], [9.126, 5.378, 7.221], [7.634, 10.082, 6.178], [3.843, 5.244, 7.214], [3.084, 2.264, 21.223], [4.831, 7.76, 24.845], [4.83, 10.483, 24.651], [4.671, 3.227, 18.74], [8.33, 7.759, 24.843], [6.582, 5.273, 26.606], [-0.313, 7.536, 21.288], [7.617, 0.481, 20.646], [8.333, 10.482, 24.652], [-0.42, 2.832, 26.656], [8.33, 3.98, 26.233], [8.197, 5.08, 22.546], [6.094, 10.447, 19.54], [3.079, 5.274, 26.606], [8.328, 2.509, 24.843], [3.107, 7.703, 21.34], [3.08, 8.082, 26.658], [6.58, 2.832, 26.661], [8.282, 10.601, 22.532], [-0.434, 1.071, 22.982], [1.364, 8.75, 21.026], [8.332, 9.229, 26.235], [-0.419, 8.081, 26.658], [-0.419, 10.524, 26.608], [1.98, 9.21, 17.031], [1.403, 4.979, 22.541], [4.525, 9.701, 18.012], [1.668, 0.881, 20.93], [6.532, 6.448, 23.002], [6.547, 1.12, 23.066], [1.369, 6.262, 20.948], [-0.421, 5.274, 26.606], [1.331, 3.979, 26.232], [6.505, 7.622, 21.256], [4.84, 6.44, 21.039], [3.046, 6.402, 22.95], [6.58, 10.522, 26.608], [4.888, 8.988, 20.758], [6.332, 6.036, 15.203], [8.332, 5.233, 24.648], [1.328, 3.537, 20.935], [1.331, 10.482, 24.651], [4.831, 5.234, 24.65], [4.831, 2.508, 24.846], [3.121, 3.844, 22.652], [4.831, 3.98, 26.233], [6.58, 6.644, 25.132], [8.332, 3.88, 20.656], [-0.179, 4.402, 18.952], [-0.489, 4.034, 22.293], [1.331, 2.508, 24.843], [7.195, 8.536, 19.494], [3.08, 2.832, 26.659], [3.08, 1.393, 25.134], [4.854, 4.968, 22.486], [6.581, 8.081, 26.66], [1.33, 5.233, 24.65], [1.331, 9.229, 26.234], [5.785, 4.845, 17.722], [8.668, 8.079, 16.726], [-0.42, 6.644, 25.132], [4.831, 9.23, 26.235], [-0.421, 1.393, 25.133], [1.33, 7.76, 24.842], [3.08, 10.523, 26.609], [3.145, 1.14, 22.998], [9.889, 10.158, 17.974], [1.247, 10.295, 22.456], [5.914, 1.777, 18.537], [6.58, 1.394, 25.134], [3.08, 6.644, 25.132], [4.882, 10.312, 22.558], [9.659, 7.899, 19.256], [3.261, 2.144, 15.572], [0.094, 3.896, 15.666], [0.953, 9.831, 15.003], [1.304, 9.23, 12.916], [3.568, 5.007, 13.07], [3.041, 2.303, 19.087], [1.434, 5.533, 14.001], [4.79, 1.011, 20.914], [6.566, 3.986, 22.662], [3.689, 3.378, 16.715], [9.953, 1.865, 19.901], [3.169, 9.12, 22.726], [8.306, 6.579, 21.144], [0.977, 6.329, 18.662], [3.416, 8.46, 17.58], [1.856, 1.271, 15.96], [3.03, 2.968, 14.101], [-0.453, 3.47, 20.351], [0.713, 6.488, 16.396], [3.029, 7.494, 18.971], [6.876, 3.354, 15.587], [8.666, 8.973, 18.15], [4.706, 3.758, 20.622], [1.286, 0.822, 18.722], [6.615, 2.463, 21.156], [4.549, 1.062, 15.402], [9.741, 9.171, 22.267], [6.72, 9.121, 22.54], [-0.314, 6.425, 23.01], [6.88, 4.911, 16.347], [8.46, 5.317, 16.824], [4.042, 7.486, 16.36], [7.307, 10.143, 17.779], [0.198, 5.474, 15.145], [6.666, 1.26, 16.402]]}, "run_times": ["melt and quench of 2 cells with the learned potential PET-MAD, 64 runs (180 atoms): 3,535 to 6,091 s each on 4 vCPUs (AMD EPYC).", "r²SCAN relaxation, 128 runs (180 atoms): 208 to 1,401 s each on 16 vCPUs (AMD EPYC, Intel Xeon).", "HSE06 single point (180 atoms): 2,008 s on 16 vCPUs (AMD EPYC)."]}